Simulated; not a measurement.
{"formula": "LaY5N6", "space_group": "C2/m", "property": "band gap under pressure", "method": {"name": "r²SCAN, from cells of slightly less and more volume with the shape and atoms relaxed, at 0 K", "program": "dft", "known_error": "In our tests of r²SCAN on nine mostly stiff crystals without moments, the gap's dE/d ln V was on average 1.0 eV from the measured one and its dE/dP 7 meV per GPa, though a soft crystal's error per GPa can be many times that."}, "structure": {"cell": {"a": 6.088, "b": 10.545, "c": 6.08, "beta": 109.48}, "sites": [["La", "2a", 0, 0, 0], ["Y", "2d", 0, 0.5, 0.5], ["Y", "4g", 0, 0.3336, 0], ["Y", "4h", 0, 0.1687, 0.5], ["N", "4i", 0.2591, 0, 0.7449], ["N", "8j", 0.243, 0.328, 0.7453]], "relaxed_in": "r²SCAN", "starting_structure": "a calculated one from the Alexandria database"}, "values": {"gap_slope_with_pressure_meV_per_GPa": -10.0, "gap_slope_with_log_volume_eV": 1.61, "least_direct_gap_slope_with_log_volume_eV": 2.86, "hydrostatic_bulk_modulus_GPa": 161}, "ground_state": {"method": "r²SCAN", "program": "dft", "energy_above_hull_meV_per_atom": 35, "band_gap_eV": 0.59, "magnetic_order": "none"}, "notes_on_the_results": {"notes": ["With 2% less and more volume (steps of 0.02 in ln V), and the shape and atoms relaxed, the pressure changes by +3.35 and −3.08 GPa, which is a bulk modulus of 161 GPa. Each 1% of volume changes a by 0.33%, b by 0.34% and c by 0.33%, and the angles too.", "The r²SCAN gap changes by −33 meV when squeezed and by +31 meV when stretched, so dE/d ln V is 1.61 eV and dE/dP is −10.0 meV per GPa.", "The least direct gap changes by −59 meV when squeezed and by +55 meV when stretched, so its dE/d ln V is 2.86 eV and its dE/dP is −17.8 meV per GPa.", "The remaining notes are on the crystal's structure and ground state.", "At its size, the gap in r²SCAN is typically 20 to 40% too narrow, by our tests, and can be under half the real one."]}, "run_times": {"this_property": ["r²SCAN relaxation in a fixed cell, 7 runs (12 atoms, 6×6×6 k-mesh): from 10 s (1 step) to 13 s (3 steps) on 16 vCPUs (AMD EPYC), summing to 81 s.", "r²SCAN single point with band energies, 2 runs (12 atoms, 5×5×5 k-mesh, bands at 75 k-points): 8 s each on 16 vCPUs (AMD EPYC).", "r²SCAN single point with band energies (12 atoms, 5×5×5 k-mesh, bands at 52 k-points): 15 s on 4 vCPUs (AMD EPYC).", "Together these used 27 vCPU-minutes."]}}